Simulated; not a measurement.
{"material": "Zr₅Si₃ on 4H-SiC(000-1)", "family": "contacts to silicon carbide", "design": {"semiconductor": "4H-SiC", "face": "(000-1)", "contact": "Zr5Si3"}, "name": "Zr₅Si₃ on 4H-SiC(000-1)", "semiconductor": "4H-SiC", "semiconductor_face": "(000-1)", "contact": "Zr5Si3", "contact_structure": "Mn₅Si₃ type", "contact_space_group": "P6_3/mcm", "spin": "none, so any magnetic order is left out", "terminating_element": null, "segregated_element": null, "method": "Periodic cells of alternating semiconductor and contact, each with two interfaces and its own orientation of the contact, which takes the strain. The learned potential PET-MAD chose each cell's endings and arrangement. Our DFT code then relaxed all but the semiconductor's middle in r²SCAN (PAW, 480 eV). A barrier joins r²SCAN's Fermi level to the bulk's HSE06 band edges through the electrostatic potential in that middle, with spin–orbit coupling in the valence edge. It is the named face's, and the interface energy is the mean of that face's and the opposite one's. The interface energy is against the bulk semiconductor and the strained contact, whose strain energy is the learned potential's, at the chemical potentials given, which are in the middle of any range that is left free, and against the pure element for any added atoms. That with no reservoir has each cell at the potentials that favour it least, of those that the two crystals allow. A relaxation has settled once its forces are under 0.12 eV/Å and the next step promises under 0.03 eV, or once they are under 0.35 eV/Å and two steps have gained under 0.03 eV.", "check_against_measurements": {"summary": "This method failed its comparison with measurements on such contacts. Against 8 published barriers of cleanly laid or reacted contacts on bare 6H-SiC, it was 0.39 eV off (root mean square), and 0.18 eV too high on average. Seven more, on oxygen-covered 3C-SiC, were 0.71 eV too low. Over all 15, the difference between two contacts was 0.51 eV off, which is worse than the 0.41 eV of predicting none, and had the right sign in only 12 of 23 pairs that differ by 0.2 eV or more. Most compounds, and interface energies, are unchecked. The calculated gaps are 0.11 to 0.14 eV under the measured ones in Hara's thesis (Kyoto University). So these values are this method's, and aren't known to be a real contact's.", "properties": {}}, "notes": ["with one cell, the barrier is that of the arrangement found, and another search could give a different one", "on this polar face the barrier is rough, as the potential's slope in the semiconductor's middle is followed in a straight line to the face", "every interface is clean and at 0 K; the search lets the outer 3 to 4 Å of each crystal mix, which for a reactive metal can take up most or all of the contact, as that may be only 11 Å thick", "the search is short and can miss the lowest arrangement, and the barriers have no image lowering or band bending", "the k-mesh is shifted to leave out the zone's centre, so states at a band's very edge aren't sampled; a negative barrier means that the Fermi level lies in the band, and its size is rough", "VASP supplied the band edges' small steps from the k-mesh to the true extrema, and the spin–orbit shift", "the search could add or remove outer atoms, so the element that meets the contact needn't be the one that usually ends this face"], "electron_barrier_eV": 1.0, "hole_barrier_eV": 2.13, "hse06_band_gap_eV": 3.14, "interface_energy_J_per_m2": 1.69, "interface_energy_with_no_reservoir_J_per_m2": 1.75, "values_are": "means over the cells", "cells_without_a_result": 0, "barrier_standard_error_eV": 0.27, "barrier_standard_error_is": "from the 0.27 eV by which such a contact's cells usually scatter", "chemical_potentials_against_the_elements_eV": {"Si": -0.36, "C": -0.36, "Zr": -1.19}, "cells": [{"contact_face": "(0001)", "contact_strains_percent": [1.8, 1.8], "area_angstrom2": 57.4, "formula": "C63Si78Zr23", "electron_barrier_eV": 1.0, "hole_barrier_eV": 2.13, "interface_energy_J_per_m2": 1.69, "rough_electron_barrier_at_the_opposite_face_eV": 1.01, "k_mesh": [4, 4, 1], "largest_force_eV_per_angstrom": 0.062, "relaxation_settled": true, "thickest_mixed_layer_angstrom": 0.0, "contact_atoms": 38, "contact_atoms_over_3.6_angstrom_from_the_semiconductors": 24, "structure_from_the_learned_potential": {"lattice_angstrom": [[6.152, 5.327, 0.0], [-7.689, 2.664, 0.0], [4.606, 0.868, 35.488]], "species": ["Zr", "Zr", "Zr", "Si", "Si", "Si", "Zr", "Zr", "Si", "Si", "Si", "Zr", "Zr", "Zr", "Si", "Si", "Si", "Si", "Si", "Si", "Si", "C", "C", "C", "C", "C", "C", "C", "Si", "Si", "Si", "Si", "Si", "Si", "Si", "C", "C", "C", "C", "C", "C", "C", "Si", "Si", "Si", "Si", "Si", "Si", "Si", "C", "C", "C", "C", "C", "C", "C", "Si", "Si", "Si", "Si", "Si", "Si", "Si", "C", "C", "C", "C", "C", "C", "C", "Si", "Si", "Si", "Si", "Si", "Si", "Si", "C", "C", "C", "C", "C", "C", "C", "Si", "Si", "Si", "Si", "Si", "Si", "Si", "C", "C", "C", "C", "C", "C", "C", "Si", "Si", "Si", "Si", "Si", "Si", "Si", "C", "C", "C", "C", "C", "C", "C", "Si", "Si", "Si", "Si", "Si", "Si", "Si", "C", "C", "C", "C", "C", "C", "C", "Si", "Si", "Si", "Si", "Si", "Si", "Si", "C", "C", "C", "C", "C", "C", "C", "Zr", "Zr", "Zr", "Si", "Si", "Si", "Zr", "Zr", "Zr", "Zr", "Zr", "Si", "Si", "Si", "Zr", "Zr", "Si", "Zr", "Si", "Si", "Zr", "Zr", "Zr", "Zr"], "cartesian_positions_angstrom": [[-5.72, 2.015, -15.216], [-0.398, 2.045, -15.216], [-3.084, 6.641, -15.216], [2.406, 2.124, -15.147], [3.132, 6.362, -15.146], [-0.898, 4.872, -15.146], [-3.068, 3.565, -13.714], [1.544, 4.452, -13.393], [-3.901, 5.895, -12.642], [-0.632, 3.114, -12.638], [-4.669, 1.676, -12.64], [-6.154, 3.924, -12.548], [-1.842, 0.709, -12.545], [-1.209, 6.048, -12.545], [-7.686, 2.667, -10.468], [-3.11, 5.334, -10.391], [-1.516, 2.695, -10.387], [-4.597, 2.633, -10.389], [2.997, 5.286, -10.356], [1.541, 2.756, -10.351], [0.079, 5.282, -10.348], [-1.557, 0.88, -9.86], [-6.149, 3.575, -9.859], [-1.518, 6.207, -9.858], [-3.074, 3.554, -9.791], [3.081, 3.554, -9.675], [-0.0, 3.55, -9.672], [1.538, 6.221, -9.672], [-1.548, 0.885, -7.914], [-6.152, 3.567, -7.914], [-1.527, 6.214, -7.913], [-3.075, 3.556, -7.88], [3.078, 3.552, -7.821], [-0.004, 3.554, -7.819], [1.54, 6.222, -7.82], [4.63, 4.445, -7.273], [-0.006, 1.762, -7.272], [-0.011, 7.12, -7.272], [-3.062, 1.782, -7.254], [-4.618, 4.428, -7.254], [-1.548, 4.454, -7.253], [1.538, 4.442, -7.216], [-0.001, 1.768, -5.36], [1.539, 4.441, -5.333], [-4.616, 4.434, -5.351], [4.623, 4.444, -5.36], [-3.067, 1.779, -5.351], [-1.542, 4.448, -5.351], [-0.006, 7.111, -5.36], [-6.154, 3.552, -4.724], [3.084, 3.551, -4.727], [-3.075, 3.553, -4.724], [-1.536, 6.219, -4.724], [-1.536, 0.887, -4.724], [-0.005, 3.548, -4.727], [1.536, 6.224, -4.727], [-6.152, 3.552, -2.832], [3.076, 3.552, -2.832], [-3.076, 3.552, -2.832], [-1.538, 6.215, -2.832], [-1.538, 0.888, -2.832], [0.0, 3.552, -2.832], [1.538, 6.215, -2.832], [-4.614, 2.664, -2.209], [-3.076, 5.327, -2.209], [-1.538, 2.664, -2.209], [0.0, 5.327, -2.209], [0.0, 0.0, -2.209], [1.538, 2.664, -2.209], [3.076, 5.327, -2.209], [-4.614, 2.664, -0.315], [-3.076, 5.327, -0.315], [-1.538, 2.664, -0.315], [0.0, 5.327, -0.315], [0.0, 0.0, -0.315], [1.538, 2.664, -0.315], [3.076, 5.327, -0.315], [-6.152, 3.552, 0.315], [3.076, 3.552, 0.315], [-3.076, 3.552, 0.315], [-1.538, 6.215, 0.315], [-1.538, 0.888, 0.315], [0.0, 3.552, 0.315], [1.538, 6.215, 0.315], [-6.152, 3.552, 2.203], [3.076, 3.552, 2.203], [-3.076, 3.552, 2.203], [-1.538, 6.215, 2.203], [-1.538, 0.888, 2.203], [0.0, 3.552, 2.203], [1.538, 6.215, 2.203], [0.0, 1.776, 2.826], [1.538, 4.44, 2.826], [-4.614, 4.44, 2.826], [4.614, 4.44, 2.826], [-3.076, 1.776, 2.826], [-1.538, 4.44, 2.826], [0.0, 7.103, 2.826], [-0.001, 1.776, 4.721], [1.538, 4.439, 4.722], [-4.614, 4.442, 4.716], [4.614, 4.438, 4.721], [-3.078, 1.774, 4.716], [-1.536, 4.438, 4.716], [0.001, 7.103, 4.721], [-6.15, 3.555, 5.354], [3.075, 3.551, 5.36], [-3.076, 3.551, 5.342], [-1.535, 6.21, 5.354], [-1.544, 0.886, 5.353], [0.0, 3.551, 5.36], [1.537, 6.214, 5.36], [-3.076, 3.549, 7.216], [-1.548, 0.883, 7.237], [-6.149, 3.559, 7.237], [-1.532, 6.205, 7.237], [-0.0, 3.553, 7.246], [3.071, 3.547, 7.247], [1.54, 6.21, 7.246], [-0.001, -0.003, 7.824], [-1.55, 2.665, 7.853], [-3.074, 5.312, 7.853], [-4.605, 2.669, 7.853], [3.068, 5.318, 7.892], [1.534, 2.67, 7.892], [0.009, 5.322, 7.892], [-7.689, 2.661, 9.691], [-3.065, 5.315, 9.738], [-1.551, 2.656, 9.739], [-4.61, 2.676, 9.738], [0.032, 5.355, 9.797], [3.087, 5.282, 9.798], [1.496, 2.672, 9.797], [-1.54, 6.244, 10.361], [-1.509, 0.871, 10.361], [-6.177, 3.531, 10.361], [3.101, 3.489, 10.441], [1.576, 6.265, 10.442], [-0.063, 3.556, 10.441], [-3.076, 3.549, 10.497], [-1.555, 4.819, 12.204], [-2.731, 1.597, 12.205], [-4.936, 4.229, 12.206], [3.819, 4.014, 12.263], [0.036, 2.669, 12.269], [0.762, 6.622, 12.27], [-7.689, 2.658, 12.495], [1.541, 4.437, 13.526], [-3.484, 5.56, 14.841], [-1.128, 2.9, 14.845], [-4.61, 2.193, 14.843], [-0.685, 5.654, 14.818], [3.704, 5.755, 14.822], [1.6, 1.904, 14.824], [0.003, -0.002, 16.031], [1.538, 4.437, 16.232], [4.048, 3.993, 17.555], [-1.491, 4.922, 17.563], [-0.099, 2.485, 17.558], [0.669, 6.83, 17.559], [-5.055, 4.233, 17.564], [-2.68, 1.493, 17.565], [1.54, 4.436, 18.928], [0.001, -0.005, 18.99]]}, "structure_relaxed_in_r2scan": {"lattice_angstrom": [[6.152, 5.327, 0.0], [-7.689, 2.664, 0.0], [4.619, 0.888, 35.563]], "species": ["Zr", "Zr", "Zr", "Si", "Si", "Si", "Zr", "Zr", "Si", "Si", "Si", "Zr", "Zr", "Zr", "Si", "Si", "Si", "Si", "Si", "Si", "Si", "C", "C", "C", "C", "C", "C", "C", "Si", "Si", "Si", "Si", "Si", "Si", "Si", "C", "C", "C", "C", "C", "C", "C", "Si", "Si", "Si", "Si", "Si", "Si", "Si", "C", "C", "C", "C", "C", "C", "C", "Si", "Si", "Si", "Si", "Si", "Si", "Si", "C", "C", "C", "C", "C", "C", "C", "Si", "Si", "Si", "Si", "Si", "Si", "Si", "C", "C", "C", "C", "C", "C", "C", "Si", "Si", "Si", "Si", "Si", "Si", "Si", "C", "C", "C", "C", "C", "C", "C", "Si", "Si", "Si", "Si", "Si", "Si", "Si", "C", "C", "C", "C", "C", "C", "C", "Si", "Si", "Si", "Si", "Si", "Si", "Si", "C", "C", "C", "C", "C", "C", "C", "Si", "Si", "Si", "Si", "Si", "Si", "Si", "C", "C", "C", "C", "C", "C", "C", "Zr", "Zr", "Zr", "Si", "Si", "Si", "Zr", "Zr", "Zr", "Zr", "Zr", "Si", "Si", "Si", "Zr", "Zr", "Si", "Zr", "Si", "Si", "Zr", "Zr", "Zr", "Zr"], "cartesian_positions_angstrom": [[-5.748, 2.006, -15.229], [-0.43, 1.994, -15.224], [-3.093, 6.594, -15.242], [2.372, 2.11, -15.193], [3.113, 6.332, -15.196], [-0.904, 4.84, -15.191], [-3.094, 3.543, -13.79], [1.535, 4.425, -13.48], [-3.892, 5.869, -12.659], [-0.668, 3.129, -12.668], [-4.668, 1.659, -12.663], [-6.181, 3.935, -12.566], [-1.852, 0.663, -12.586], [-1.176, 6.052, -12.564], [-7.688, 2.671, -10.473], [-3.137, 5.352, -10.4], [-1.485, 2.717, -10.402], [-4.592, 2.606, -10.404], [3.012, 5.288, -10.368], [1.533, 2.763, -10.375], [0.084, 5.296, -10.372], [-1.551, 0.902, -9.837], [-6.134, 3.573, -9.846], [-1.529, 6.204, -9.84], [-3.071, 3.558, -9.81], [3.068, 3.562, -9.669], [0.012, 3.568, -9.666], [1.546, 6.211, -9.668], [-1.542, 0.891, -7.904], [-6.148, 3.565, -7.909], [-1.529, 6.216, -7.907], [-3.073, 3.556, -7.89], [3.072, 3.557, -7.823], [0.005, 3.562, -7.822], [1.544, 6.215, -7.822], [4.628, 4.447, -7.262], [0.0, 1.769, -7.262], [-0.006, 7.118, -7.264], [-3.062, 1.786, -7.249], [-4.613, 4.432, -7.25], [-1.546, 4.453, -7.25], [1.54, 4.444, -7.199], [0.0, 1.77, -5.358], [1.539, 4.442, -5.328], [-4.614, 4.434, -5.353], [4.622, 4.445, -5.358], [-3.066, 1.782, -5.352], [-1.543, 4.448, -5.353], [-0.005, 7.111, -5.359], [-6.153, 3.554, -4.721], [3.083, 3.551, -4.722], [-3.074, 3.555, -4.72], [-1.535, 6.22, -4.722], [-1.536, 0.888, -4.722], [-0.005, 3.55, -4.722], [1.539, 6.225, -4.722], [-6.152, 3.552, -2.832], [3.076, 3.552, -2.832], [-3.076, 3.552, -2.832], [-1.538, 6.215, -2.832], [-1.538, 0.888, -2.832], [0.0, 3.552, -2.832], [1.538, 6.215, -2.832], [-4.614, 2.664, -2.209], [-3.076, 5.327, -2.209], [-1.538, 2.664, -2.209], [0.0, 5.327, -2.209], [0.0, 0.0, -2.209], [1.538, 2.664, -2.209], [3.076, 5.327, -2.209], [-4.614, 2.664, -0.315], [-3.076, 5.327, -0.315], [-1.538, 2.664, -0.315], [0.0, 5.327, -0.315], [0.0, 0.0, -0.315], [1.538, 2.664, -0.315], [3.076, 5.327, -0.315], [-6.152, 3.552, 0.315], [3.076, 3.552, 0.315], [-3.076, 3.552, 0.315], [-1.538, 6.215, 0.315], [-1.538, 0.888, 0.315], [0.0, 3.552, 0.315], [1.538, 6.215, 0.315], [-6.152, 3.552, 2.203], [3.076, 3.552, 2.203], [-3.076, 3.552, 2.203], [-1.538, 6.215, 2.203], [-1.538, 0.888, 2.203], [0.0, 3.552, 2.203], [1.538, 6.215, 2.203], [0.0, 1.776, 2.826], [1.538, 4.44, 2.826], [-4.614, 4.44, 2.826], [4.614, 4.44, 2.826], [-3.076, 1.776, 2.826], [-1.538, 4.44, 2.826], [0.0, 7.103, 2.826], [-0.001, 1.776, 4.722], [1.539, 4.44, 4.722], [-4.613, 4.442, 4.716], [4.615, 4.438, 4.722], [-3.077, 1.775, 4.716], [-1.536, 4.438, 4.716], [0.002, 7.104, 4.722], [-6.149, 3.557, 5.351], [3.076, 3.552, 5.357], [-3.075, 3.552, 5.339], [-1.533, 6.21, 5.35], [-1.543, 0.887, 5.351], [0.001, 3.552, 5.357], [1.539, 6.215, 5.357], [-3.074, 3.551, 7.219], [-1.546, 0.888, 7.237], [-6.146, 3.559, 7.238], [-1.532, 6.207, 7.237], [0.001, 3.555, 7.247], [3.075, 3.55, 7.247], [1.542, 6.214, 7.247], [0.001, -0.0, 7.82], [-1.547, 2.667, 7.851], [-3.072, 5.316, 7.851], [-4.603, 2.671, 7.852], [3.069, 5.321, 7.886], [1.538, 2.673, 7.885], [0.011, 5.324, 7.885], [-7.687, 2.663, 9.685], [-3.063, 5.322, 9.744], [-1.545, 2.658, 9.745], [-4.61, 2.675, 9.746], [0.027, 5.355, 9.794], [3.089, 5.292, 9.796], [1.506, 2.672, 9.794], [-1.539, 6.245, 10.356], [-1.508, 0.877, 10.357], [-6.172, 3.534, 10.358], [3.109, 3.509, 10.436], [1.562, 6.262, 10.439], [-0.048, 3.548, 10.436], [-3.073, 3.553, 10.484], [-1.564, 4.841, 12.239], [-2.712, 1.599, 12.24], [-4.95, 4.207, 12.24], [3.797, 4.029, 12.294], [0.047, 2.686, 12.295], [0.763, 6.608, 12.3], [-7.693, 2.664, 12.428], [1.538, 4.44, 13.591], [-3.494, 5.538, 14.873], [-1.121, 2.894, 14.891], [-4.604, 2.187, 14.887], [-0.698, 5.637, 14.854], [3.706, 5.74, 14.856], [1.596, 1.89, 14.855], [0.001, -0.015, 16.08], [1.518, 4.427, 16.274], [4.033, 4.005, 17.602], [-1.508, 4.903, 17.595], [-0.104, 2.472, 17.604], [0.662, 6.822, 17.606], [-5.043, 4.223, 17.596], [-2.7, 1.518, 17.595], [1.519, 4.426, 18.986], [0.005, -0.018, 19.035]]}}], "notes_on_the_results": {"notes": ["the search could add or remove atoms at the chemical potentials given, as if from a reservoir, and the interface energy includes what that gained; had the two crystals been their only source, with pure elements left over, the same cells would give 1.75 J/m², or less if those elements reacted in turn"]}, "run_times": ["structure search with the learned potential PET-MAD (164 atoms): 651 s on 16 vCPUs (AMD EPYC).", "r²SCAN relaxation in our DFT code (164 atoms): 175 s on 16 vCPUs (Intel Xeon).", "r²SCAN single point in our DFT code (164 atoms): 237 s on 16 vCPUs (AMD EPYC)."]}